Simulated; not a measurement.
{"step": "a step that breaks N261–H294 and O293–H295 and forms O293–H294, which the search gave in place of Ga• + H₂O → Ga–OH + H", "site": "a dangling bond on Ga, backed by three N", "place": "0.6 Å into the Al₀.₂₅Ga₀.₇₅N from interface 1, the metal face, (0001), of Al₀.₂₅Ga₀.₇₅N under Si₃N₄", "stack": "Si₃N₄ on the polar faces of Al₀.₂₅Ga₀.₇₅N", "model": "The clean cell has 292 atoms and is 11.5 × 11.5 Å in the plane. It repeats 12 Å of Al₀.₂₅Ga₀.₇₅N and 11 Å of amorphous Si₃N₄, with no vacuum. In the plane the Al₀.₂₅Ga₀.₇₅N has r²SCAN's lattice constant of GaN (a = 3.184 Å). About a quarter of each plane's cations are Al, at random, but its band edges are an ordered alloy's. The film is one small network of about 3.0 g/cm³, which stands in for the glass. 10% of its atoms are H, which its band edges and permittivity leave out. Interface 1 has ten Ga–N and three Al–N bonds to the film. Interface 2 has seven N–Si bonds to the film, with three threefold N atoms left unbonded to it. Both faces' bonding was chosen by counting electrons, to fill every bond and to offset the crystal's polarisation. In r²SCAN the highest filled level, which lies mostly on N in the film, is 0.5 eV over the channel's valence edge. The cell has one twofold N atom, five fourfold N atoms and one fivefold Si atom. The cell has the bonds of a model of Si₃N₄ on the polar faces of GaN. That is one of 48 networks that were annealed by switching bonds under a model of springs, with 21 H atoms on chosen sorts of site. The learned potential PET-MAD relaxed the lowest, and r²SCAN chose among eight for a low energy, a clean gap, a small field in the channel and a usual density. The cell was aged until 47 anneals and pushes with PET-MAD proposed nothing that r²SCAN put 0.01 eV lower. r²SCAN then relaxed its atoms and its period. A real interface has many local structures, and this is only one.", "method": "Plane-wave PAW DFT in our DFT code, with waves that fade out about a cutoff of 510 eV and end at 561, the one k-point (¼, ¼, ¼) and 0.01 eV of Gaussian smearing. A model of springs sketched routes for this step, with its possible partners and the sides from which they meet. PET-MAD and another learned potential followed those, and proposed 3 routes. The meta-GGA r²SCAN took a single point at each one's top, and relaxed the ends of each, with all atoms free in a fixed lattice. It ran a climbing-image nudged elastic band of five inner images on 1 of them. The screened hybrid HSE06 then relaxed that route's ends and band again. The values in the double range-separated hybrid HISS and the long-range corrected hybrid LC-ωPBE are single points on HSE06's structures. The values in r²SCAN+rVV10 and the GGA RPBE are single points on r²SCAN's structures. The periodic images of each stage's fitted dipole are removed by this study's own model of layered dielectrics. Every functional's start, top and end were solved with a search for lower electronic states. This is one step at one site of one model, and another mechanism can be lower. The energies have no vibrations, tunnelling or temperature.", "known_errors": "Against 10 measured activation energies of H₂'s reaction with dangling bonds and of the H's loss, with zero-point terms, HSE06 was 0.35 eV off on average (16% of their size). That missed our marks, but beat predicting no change between like cases. The others' mean misses were: HISS 0.36 eV (17%), r²SCAN 0.39 eV (18%). At the Si and Ge of a channel, its barriers counted from H₂ in the gas were on average 0.33 eV too low (21%), and its energies to free an H atom 0.48 eV too high (18%). Some of the measured barriers count from H₂ dissolved in the oxide, which could move that first error by 0.1 eV (6%) either way. Those are all in Si, SiGe, SiC or SiO₂, and no other material's, passivant's or step's energy was checked. In 162 cases drawn at random, a wider search from another seed found a top over 0.1 eV lower in r²SCAN for 11, by up to 1.05 eV (65% of its barrier). In 124 cases, VASP's r²SCAN barrier on the same structures differed by 0.01 eV on average (0.9%). A site alone was relaxed once from the clean stack's structure, with no search for lower forms. ", "notes": ["The path was begun for the named step, so a more direct one between these ends can be much lower.", "In HSE06 and r²SCAN the step between the relaxed ends differs from its name, as N261–H294 also breaks and O293–H294 also forms.", "In HSE06 and r²SCAN the molecule has already come apart at the start, which lacks O293–H294.", "In HSE06 and r²SCAN the top still has the end's bonds unstretched. They change between other images, where a top of their own wasn't climbed, and could be higher.", "In r²SCAN another route's end, with the products placed otherwise, lies 0.07 eV under this one's, so the barrier from there is that much higher.", "In HSE06, HISS, LC-ωPBE, r²SCAN, r²SCAN+rVV10 and RPBE the start has an electron in the stack's own bands, or on atoms further from the site. Its energy then may depend on this thin cell, so no barrier or reaction energy uses it."], "conventions": "The reaction energy is the end's less the start's. Each is this route's own local minimum, with the reactants or the products side by side, and their lowest form can lie well under it. Atoms keep their numbers in the clean stack, but for added ones and the site's own H, which follow those, and z runs across the layers. Each near atom is given in one periodic image, so a bond may cross the cell's edge. An IAO charge is an atom's charge in our DFT code's intrinsic atomic orbitals.", "bonds_in_HSE06": {"broken": ["N261–H294", "O293–H295"], "formed": ["O293–H294"]}, "reverse_barrier_eV": {"HSE06": 0.79, "HISS": 0.8, "LC-ωPBE": 0.8, "r²SCAN": 0.81, "r²SCAN+rVV10": 0.82, "RPBE": 0.79}, "eV over the neutral dangling bond alone and H₂O in the gas": {"top": {"HSE06": 0.87, "HISS": 0.81, "LC-ωPBE": 0.73, "r²SCAN": 0.58, "r²SCAN+rVV10": 0.33, "RPBE": 1.56}, "end": {"HSE06": 0.08, "HISS": 0.01, "LC-ωPBE": -0.07, "r²SCAN": -0.23, "r²SCAN+rVV10": -0.49, "RPBE": 0.77}}, "paths": {"HSE06": {"distance_along_it_angstrom": [0.0, 0.58, 1.19, 1.78, 2.44, 2.97, 3.61], "uncorrected_energy_eV": [0.0, 0.25, 1.17, 1.36, 1.03, 0.72, 0.58], "lengths_angstrom": {"Ga137–O293": [1.98, 2.1, 2.42, 2.39, 2.08, 1.99, 1.96], "N261–H294": [1.03, 1.04, 1.33, 1.79, 1.87, 1.9, 1.98], "O293–H294": [1.96, 1.74, 1.22, 1.0, 0.99, 0.99, 0.98], "O293–H295": [0.97, 0.96, 1.0, 1.27, 1.82, 2.18, 2.41]}}, "r²SCAN": {"distance_along_it_angstrom": [0.0, 0.59, 1.14, 1.71, 2.38, 2.94, 3.59], "uncorrected_energy_eV": [0.0, 0.28, 1.11, 1.44, 1.09, 0.75, 0.62], "lengths_angstrom": {"Ga137–O293": [1.98, 2.11, 2.4, 2.41, 2.1, 1.99, 1.96], "N261–H294": [1.03, 1.04, 1.19, 1.74, 1.83, 1.88, 1.96], "O293–H294": [1.97, 1.74, 1.37, 1.02, 1.0, 0.99, 0.99], "O293–H295": [0.98, 0.96, 1.0, 1.24, 1.79, 2.17, 2.37]}}}, "hydrogen's_vibrations_in_r²SCAN": {"moving_atoms_with_all_others_held": ["H294", "H295"], "harmonic_modes_per_cm": {"start": [594, 1106, 1138, 1229, 3121, 3441], "top": ["564i", 689, 947, 1167, 1324, 2595], "end": [656, 770, 793, 819, 1229, 3131]}, "zero_point_energy_to_add_eV": {"barrier": {"H": -0.242, "D": -0.171}, "reverse_barrier": {"H": -0.042, "D": -0.03}, "reaction_energy": {"H": -0.2, "D": -0.142}}}, "rates": {"about": "Estimates as (kT/h) exp(−barrier/kT), with any zero-point term above, and with no entropy or tunnelling. They are for atoms that already lie as at that end, so the supply of a reactant isn't in them. A barrier under 0.15 eV has none, nor has a path with no top between its ends, or an end that is held or that lies over a dip. The isotope ratio is from the harmonic partition functions of the modes above. An error of 0.1 eV is a factor of 18 at 125 °C, and of 6 at 400 °C.", "reverse at 125 °C": {"log10_per_second": {"HSE06": 3.5, "HISS": 3.3, "LC-ωPBE": 3.3, "r²SCAN": 3.2, "r²SCAN+rVV10": 3.1, "RPBE": 3.5}, "spread_in_decades": 0.4, "rate_over_that_with_D_for_every_moving_H": 1.7}, "reverse at 400 °C": {"log10_per_second": {"HSE06": 7.5, "HISS": 7.5, "LC-ωPBE": 7.5, "r²SCAN": 7.4, "r²SCAN+rVV10": 7.3, "RPBE": 7.5}, "spread_in_decades": 0.2, "rate_over_that_with_D_for_every_moving_H": 1.6}}, "electrons_in_HSE06": {"gap of Al₀.₂₅Ga₀.₇₅N, eV": 3.72, "start": {"iao_charges": {"O293": -0.72, "H294": 0.32, "H295": 0.38, "Ga137": 0.9}, "hirshfeld_spins": {"Ga150": 0.04, "Ga142": 0.03, "Ga120": 0.02, "N135": 0.02}}, "top": {"iao_charges": {"O293": -0.68, "H294": 0.37, "H295": 0.17, "Ga137": 0.72}, "hirshfeld_spins": {"O293": 0.22, "H295": 0.22, "Ga137": 0.21, "N121": 0.09}, "localised orbitals over the valence edge of Al₀.₂₅Ga₀.₇₅N": [{"eV": 1.87, "spin": "up", "filling": 1.0, "largest_shares": {"H295": 0.34, "O293": 0.17, "Ga137": 0.1, "N121": 0.1}}, {"eV": 4.16, "spin": "down", "filling": 0.0, "largest_shares": {"H295": 0.18, "O293": 0.09, "Ga137": 0.08, "N121": 0.06}}]}, "end": {"iao_charges": {"O293": -0.72, "H294": 0.38, "H295": 0.01, "Ga137": 0.89}, "hirshfeld_spins": {"H295": 0.31, "N240": 0.22, "Al144": 0.07, "N132": 0.05}, "localised orbitals over the valence edge of Al₀.₂₅Ga₀.₇₅N": [{"eV": 1.4, "spin": "up", "filling": 1.0, "largest_shares": {"H295": 0.35, "N240": 0.25, "N132": 0.06}}, {"eV": 3.87, "spin": "down", "filling": 0.0, "largest_shares": {"H295": 0.34, "N240": 0.16}}]}}, "ends_in_HSE06": {"start": [{"atom": "O293", "bonds_angstrom": {"H295": 0.971, "Si201": 1.875, "Ga137": 1.979}, "bond_angles_degrees": [102.2, 105.6, 129.1]}, {"atom": "H294", "bonds_angstrom": {"N261": 1.032}}, {"atom": "H295", "bonds_angstrom": {"O293": 0.971}}, {"atom": "Ga137", "bonds_angstrom": {"N121": 1.92, "N132": 1.928, "N124": 1.931, "O293": 1.979}, "bond_angles_degrees": [96.8, 103.4, 110.6, 112.5, 113.5, 118.8]}], "end": [{"atom": "O293", "bonds_angstrom": {"H294": 0.985, "Si201": 1.798, "Ga137": 1.958}, "bond_angles_degrees": [106.8, 107.6, 129.5]}, {"atom": "H294", "bonds_angstrom": {"O293": 0.985}}, {"atom": "H295", "bonds_angstrom": {}}, {"atom": "Ga137", "bonds_angstrom": {"N132": 1.931, "N121": 1.944, "O293": 1.958, "N124": 1.973}, "bond_angles_degrees": [92.1, 109.7, 110.0, 110.9, 114.3, 118.9]}]}, "near_atoms_in_HSE06_angstrom": {"start": {"H295": [0.12, -0.17, 0.62], "O293": [0.6, 0.59, 0.25], "Ga137": [0.29, 0.38, -1.69], "H294": [0.0, 2.45, 0.46], "N240": [-1.15, -2.19, 0.68], "Si201": [2.22, 0.66, 1.19], "N121": [-1.52, -0.13, -2.09], "N291": [-1.7, 0.21, 2.24], "N132": [1.51, -1.02, -2.19], "H154": [1.52, -2.45, 0.77], "N272": [2.87, -0.67, 0.25], "Ga142": [-1.84, -1.94, -1.32], "Si229": [-1.88, -1.46, 1.98], "N241": [1.4, -0.17, 2.64], "Si203": [-0.22, 0.56, 3.05], "N124": [0.7, 2.2, -2.18], "Al144": [1.16, -2.8, -1.57], "N281": [0.12, 2.14, 2.61], "N261": [-0.21, 3.46, 0.49], "N153": [1.28, -3.38, 0.4], "H186": [-2.77, 2.07, 1.15], "N157": [2.37, 2.55, 0.55], "Ga138": [-0.63, 3.49, -1.53], "Si218": [-0.38, -3.71, 1.17], "N126": [-0.59, -3.24, -2.09], "Si193": [-1.08, 3.29, 2.08], "Si214": [1.44, 4.04, 1.08], "N92": [0.21, 0.41, -4.63]}, "top, those over 0.1 Å from the start": {"H295": [0.0, 0.0, 0.0], "O293": [0.76, 0.91, 0.48], "Ga137": [0.19, 0.28, -1.76], "H294": [0.31, 1.8, 0.53], "Si201": [2.32, 0.75, 1.27], "N121": [-1.63, -0.18, -2.21], "N157": [2.47, 2.66, 0.58], "Ga138": [-0.62, 3.45, -1.4]}, "end, those over 0.1 Å from the start": {"H295": [-0.08, -1.48, -0.16], "O293": [0.67, 0.77, 0.28], "Ga137": [0.29, 0.34, -1.59], "H294": [0.26, 1.65, 0.45], "Al144": [1.13, -2.72, -1.51], "N261": [-0.23, 3.56, 0.5], "Ga138": [-0.61, 3.48, -1.41]}}, "run_times": ["r²SCAN relaxation in our DFT code (292 atoms): 58 s on 16 vCPUs (AMD EPYC).", "r²SCAN single point with a search for lower states in our DFT code, 5 runs (291 to 294 atoms): 137 to 449 s each on 16 vCPUs (AMD EPYC, Intel Xeon).", "sketches of the reaction's routes from a model of springs: 4 s on 2 vCPUs (AMD EPYC).", "searches for saddles and their ends with a learned potential, and not DFT (294 atoms): 43 s on one shared H100.", "r²SCAN single point in our DFT code, 3 runs (294 atoms): 69 to 76 s each on 16 vCPUs (AMD EPYC).", "r²SCAN relaxation of a reaction's end in our DFT code, 7 runs (291 to 294 atoms): 158 to 801 s each on 16 vCPUs (AMD EPYC, Intel Xeon).", "search of the reaction's routes with the learned potential PET-MAD (294 atoms): 1,164 s on 16 vCPUs (Intel Xeon).", "r²SCAN elastic band in our DFT code (294 atoms): 1,637 s on 32 vCPUs (Intel Xeon).", "HSE06 relaxation in our DFT code (292 atoms): 342 s on 16 vCPUs (AMD EPYC).", "HSE06 single point with a search for lower states in our DFT code, 2 runs (291 to 292 atoms): 37 to 42 s each on one H200.", "HSE06 relaxation of a reaction's end in our DFT code, 2 runs (294 atoms): 347 to 1,026 s each on 32 vCPUs (AMD EPYC, Intel Xeon).", "HSE06 elastic band in our DFT code (294 atoms): 19,883 s on 32 vCPUs (Intel Xeon).", "HSE06 single point with a search for lower states in our DFT code, 3 runs (294 atoms): 1,151 to 1,659 s each on 32 vCPUs (Intel Xeon).", "HSE06 relaxation of a reaction's end in our DFT code (291 atoms): 27 s on one H200.", "HISS single point with a search for lower states in our DFT code, 3 runs (294 atoms): 578 to 2,536 s each on 32 vCPUs (AMD EPYC, AMD EPYC 9755).", "HISS single point with a search for lower states in our DFT code, 2 runs (291 to 292 atoms): 59 to 60 s each on one H200.", "RPBE single point with a search for lower states in our DFT code, 5 runs (291 to 294 atoms): 109 to 433 s each on 16 vCPUs (AMD EPYC, Intel Xeon).", "r²SCAN+rVV10 single point with a search for lower states in our DFT code, 5 runs (291 to 294 atoms): 183 to 429 s each on 16 vCPUs (AMD EPYC, Intel Xeon).", "LC-ωPBE single point with a search for lower states in our DFT code, 3 runs (294 atoms): 2,044 to 5,601 s each on 32 vCPUs (AMD EPYC 9755, Intel Xeon).", "LC-ωPBE single point with a search for lower states in our DFT code, 2 runs (291 to 292 atoms): 76 to 80 s each on one H200.", "r²SCAN displacements of hydrogen in our DFT code, 3 runs (294 atoms): 564 to 1,054 s each on 16 vCPUs (AMD EPYC)."]}